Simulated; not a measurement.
{"formula": "Zr2NiRu", "space_group": "P4/mmm", "property": "Bader charges", "method": {"name": "r²SCAN, with Bader's analysis of the density", "program": "our DFT code", "known_error": "In our tests on over 100 crystals, our DFT code's and VASP's mean charges of an element differed by 0.01 e in the median, and by about 0.3 e at most, in perchlorates, where our DFT code's match a calculation with all the electrons."}, "notes": ["A Bader charge is not an oxidation state: in a salt it's usually smaller, and in an alloy it also counts how the atoms share the space.", "Our own script averages the atoms' charges, and gives any maximum of the density on a bond between two like atoms of a non-metal or metalloid to those atoms.", "Electrons between the atoms, as in an electride, count as an atom's unless the density has a maximum there."], "caution": "The crystal's structure or ground state is in some doubt; see the notes after the results.", "structure": {"cell": {"a": 3.243, "c": 6.422}, "sites": [["Zr", "2g", 0, 0, 0.2458], ["Ni", "1c", 0.5, 0.5, 0], ["Ru", "1d", 0.5, 0.5, 0.5]], "relaxed_in": "r²SCAN", "starting_structure": "a calculated one from the Alexandria database"}, "values": {"mean_charges_e": {"Zr": 1.46, "Ni": -1.31, "Ru": -1.61}, "mean_basin_volumes_Å3": {"Zr": 13.8, "Ni": 18.1, "Ru": 21.8}}, "ground_state": {"method": "r²SCAN", "program": "our DFT code", "energy_above_hull_meV_per_atom": 84, "magnetic_order": "antiferromagnetic"}, "notes_on_the_results": {"notes": ["The remaining notes are on the crystal's structure and ground state.", "Only some starts reach its moments, and DFT often gives such a metal moments that the real one lacks, so this one's may not be real."]}, "run_times": {"this_property": ["Our DFT code, r²SCAN single point with Bader charges, 2 runs (8 atoms, 1,728 k-points, spin-polarised): 26 to 62 s each on 16 vCPUs (AMD EPYC)."]}}